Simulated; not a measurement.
{"material": "amorphous Ge₂₂In₁₄Te₆₄", "family": "selector and phase-change alloys", "design": {"base": "Te", "second": "Ge", "second_percent": 22, "third": "In", "third_percent": 14, "fourth": null, "fourth_percent": 0}, "nominal_atomic_percent": {"Ge": 22.0, "In": 14.0, "Te": 64.0}, "method": "One cell of this glass, which learned potentials quenched from the melt and DFT then relaxed. One cell's values scatter about the glass's. The melts were cooled under a load, which was chosen to bring six trial glasses near their measured densities. So fast a quench leaves more disorder than a real glass has, and the composition may really crystallise or unmix. VASP then calculated the cells in r²SCAN+rVV10 at one k-point, without spin. A cell counts as relaxed if no force is over 0.15 eV/Å. A learned potential proposes how the ions follow a strain or a field, and directions in which it slides are pinned. That can leave one cell's modulus a fifth too high. The moduli are Voigt's averages, an upper bound. Neighbours are counted within 0.4 Å of the sum of their covalent radii but not across four-membered rings, and their means are over the atoms. The mean bond length averages each kind of bond's median. The formation energy is from the elements' crystals and molecules, whose runs had their own cutoff and k-meshes, with no correction. The electrons' responses are plain r²SCAN's. The spectrum is of independent electrons on a finer mesh, with the empty bands raised by HSE06's shift. Tauc's line is fitted where α is 100,000 to 400,000 per cm. The index is at 1550 nm, from that spectrum alone. The index leaves out the defects' absorption, below the Tauc gap or under 0.25 eV in r²SCAN. A nearly gapless cell's index can be a fifth from the others'.", "check_against_measurements": {"summary": "Against measurements on chalcogenide films and glasses, this method's mean error, and its root-mean-square error in a change, were: density 3% low and 4% (32 cases, and 1 with no value); Young's modulus 14% low and 20% (32 cases); index 7% high and 11% (18 cases); dielectric constant κ 4% high and 24% (8 cases, and 2 with no value); Tauc gap 22% low and 29% (27 cases). Over amorphous materials of all sorts, they were 1% high and 2% for 50 bond lengths, and 1% high and 13% for 53 coordination numbers. Between like materials the Tauc gap did no better than predicting no change. There were too few cases to judge dielectric constant κ. No formation energy or thermal conductivity was compared.", "properties": {"density": {"bar": "met", "least_change_taken_as_resolved": "10%"}, "Young's modulus": {"bar": "missed, with an error in a change of 20%, against a bar of 13% and 44% for predicting no change", "least_change_taken_as_resolved": "22%"}, "refractive index": {"bar": "missed, with an error in a change of 11%, against a bar of 3.5% and 22% for predicting no change", "least_change_taken_as_resolved": "13%"}, "mean bond length": {"bar": "missed, with an error in a change of 2.7% among films, against a bar of 2% and 22% for predicting no change", "least_change_taken_as_resolved": "4%"}, "mean coordination number": {"bar": "missed, with an error in a change of 13% (15% among films), against a bar of 10% and 69% for predicting no change", "least_change_taken_as_resolved": "17%"}}, "failed": {"Tauc gap, between like materials": "an error in a change of 29%, against a bar of 9% and 24% for predicting no change"}}, "atoms_in_the_cell": {"Ge": 22, "In": 14, "Te": 64}, "density_g_per_cm3": 5.601, "youngs_modulus_gpa": 23.014, "mean_coordination": 2.94, "mean_bond_length_angstrom": 2.78, "formation_energy_ev_per_atom": -0.078, "static_dielectric_constant": 27.985, "refractive_index": 4.266, "tauc_gap_ev": 0.688, "bulk_modulus_gpa": 17.553, "shear_modulus_gpa": 8.979, "electronic_dielectric_constant": 14.684, "hse06_gap_between_levels_at_gamma_ev": 0.75, "failures": [], "structure_from_the_learned_potential": {"cubic_cell_side_angstrom": 14.836, "positions_angstrom": {"Ge": [[13.717, 10.253, 12.131], [4.566, 14.777, 12.05], [7.785, 3.21, 4.232], [6.225, 7.002, 13.499], [13.537, 6.928, 1.522], [8.471, 0.86, 10.633], [0.954, 13.05, 10.933], [7.197, 0.861, 4.102], [7.656, 12.331, 12.404], [0.913, 9.714, 0.396], [14.207, 1.446, 5.462], [3.849, 11.731, 14.173], [3.954, 3.094, 4.24], [11.908, 9.108, 9.524], [8.749, 12.532, 8.668], [11.25, 1.716, 3.152], [13.497, 13.285, 3.353], [8.044, 3.547, 11.307], [5.644, 11.016, 6.061], [5.649, 4.316, 10.913], [8.902, 1.973, 0.42], [11.3, 13.347, 11.185]], "In": [[6.394, 2.305, 7.822], [14.684, 5.329, 7.842], [14.481, 1.735, 1.386], [7.841, 7.77, 10.359], [1.564, 12.834, 5.92], [9.464, 9.473, 2.979], [13.778, 6.039, 11.573], [5.204, 3.22, 1.043], [5.869, 10.166, 0.364], [9.024, 9.025, 6.841], [3.05, 9.365, 7.639], [14.489, 2.302, 9.964], [10.798, 5.775, 4.402], [3.411, 9.632, 3.483]], "Te": [[8.38, 11.529, 0.172], [7.865, 4.234, 1.876], [6.655, 13.856, 9.837], [0.121, 5.886, 14.367], [11.237, 4.266, 13.645], [9.682, 9.076, 0.248], [4.244, 5.399, 12.893], [1.195, 4.514, 10.568], [11.137, 5.955, 1.629], [2.302, 1.476, 12.841], [0.224, 6.892, 3.633], [8.397, 4.102, 8.644], [1.187, 14.758, 3.858], [11.922, 8.326, 12.131], [3.446, 7.742, 9.85], [9.335, 14.483, 12.889], [5.862, 4.307, 5.643], [13.183, 9.441, 0.897], [2.142, 2.665, 6.045], [5.728, 6.278, 9.034], [9.657, 11.122, 10.82], [14.75, 14.06, 13.203], [13.616, 3.306, 3.473], [4.22, 2.589, 9.584], [6.211, 9.292, 12.206], [5.167, 11.735, 2.782], [1.192, 9.199, 12.689], [0.898, 10.644, 4.298], [6.169, 7.51, 1.201], [4.845, 0.948, 2.993], [13.014, 6.835, 5.635], [0.424, 9.23, 6.718], [8.556, 6.043, 12.662], [6.911, 10.169, 8.311], [10.166, 7.218, 8.698], [12.881, 0.978, 11.869], [7.762, 11.477, 4.203], [12.756, 12.055, 13.761], [12.969, 3.125, 7.749], [1.499, 0.199, 9.163], [12.472, 14.64, 1.198], [1.713, 12.165, 0.838], [10.468, 0.078, 9.008], [14.32, 7.756, 9.261], [6.569, 2.171, 13.733], [10.33, 11.42, 6.128], [11.626, 4.174, 10.867], [5.362, 13.84, 14.461], [3.206, 4.656, 2.342], [4.791, 8.403, 5.566], [13.884, 11.53, 9.84], [11.891, 10.515, 3.933], [3.406, 12.192, 11.549], [8.45, 7.376, 4.617], [3.5, 12.167, 7.826], [14.326, 13.951, 7.555], [2.311, 5.411, 6.517], [13.88, 3.234, 13.792], [10.06, 3.275, 5.441], [6.987, 14.72, 6.486], [8.655, 14.734, 2.238], [11.885, 14.704, 5.05], [2.52, 7.928, 1.402], [2.238, 0.908, 0.727]]}}, "structure_relaxed_by_dft": {"cubic_cell_side_angstrom": 14.994, "positions_angstrom": {"Ge": [[14.056, 10.357, 12.275], [4.658, 0.013, 12.31], [7.883, 3.182, 4.351], [6.226, 7.119, 13.614], [13.611, 6.972, 1.517], [8.528, 0.874, 10.588], [1.002, 13.187, 11.172], [7.291, 0.826, 4.288], [7.866, 12.366, 12.34], [0.883, 9.845, 0.443], [14.399, 1.466, 5.602], [3.85, 11.894, 14.374], [4.008, 3.117, 4.344], [12.236, 9.139, 9.448], [8.848, 12.651, 8.702], [11.452, 1.775, 3.233], [13.713, 13.491, 3.258], [8.088, 3.675, 11.415], [5.717, 11.047, 6.099], [5.671, 4.473, 11.026], [8.976, 1.987, 0.551], [11.396, 13.544, 11.247]], "In": [[6.433, 2.399, 7.972], [14.529, 5.47, 7.366], [14.692, 1.824, 1.468], [7.935, 8.016, 10.489], [1.571, 13.017, 5.968], [9.496, 9.437, 2.926], [13.911, 6.018, 11.586], [5.276, 3.149, 1.13], [5.964, 10.328, 0.314], [9.159, 9.029, 6.863], [3.029, 9.497, 7.712], [14.777, 2.364, 10.101], [10.86, 5.757, 4.478], [3.385, 9.798, 3.574]], "Te": [[8.508, 11.695, 0.06], [7.961, 4.212, 1.975], [6.713, 13.902, 9.938], [0.033, 5.958, 14.488], [11.378, 4.261, 13.824], [9.715, 9.206, 0.156], [4.248, 5.523, 12.998], [1.29, 4.508, 10.946], [11.21, 5.96, 1.693], [2.324, 1.591, 13.083], [0.16, 7.178, 3.616], [8.394, 4.285, 8.726], [1.207, 14.964, 3.927], [12.203, 8.475, 12.107], [3.469, 7.855, 9.915], [9.41, 14.621, 12.897], [5.915, 4.319, 5.761], [13.273, 9.499, 0.812], [2.192, 2.601, 6.139], [5.824, 6.453, 9.116], [9.833, 11.157, 10.84], [14.91, 14.332, 13.348], [13.792, 3.363, 3.6], [4.291, 2.616, 9.774], [6.161, 9.425, 12.341], [5.218, 11.81, 2.771], [1.334, 9.242, 12.933], [0.829, 10.812, 4.369], [6.07, 7.633, 1.148], [4.94, 0.956, 3.126], [12.949, 7.122, 5.641], [0.387, 9.369, 6.772], [8.562, 6.16, 12.731], [7.045, 10.229, 8.32], [10.304, 7.319, 8.835], [13.037, 1.034, 11.956], [7.863, 11.513, 4.199], [13.065, 12.166, 13.91], [13.115, 3.122, 7.94], [1.493, 0.088, 9.34], [12.66, 14.886, 1.14], [1.69, 12.311, 0.867], [10.585, 0.003, 9.04], [14.586, 7.62, 9.267], [6.689, 2.198, 13.928], [10.415, 11.43, 6.038], [11.718, 4.133, 11.045], [5.343, 14.032, 14.743], [3.359, 4.735, 2.444], [4.728, 8.462, 5.62], [14.314, 11.554, 9.96], [11.938, 10.539, 3.788], [3.464, 12.38, 11.734], [8.496, 7.369, 4.653], [3.553, 12.316, 7.811], [14.469, 14.131, 7.636], [2.282, 5.306, 6.79], [14.03, 3.321, 14.008], [10.203, 3.235, 5.536], [7.005, 14.901, 6.733], [8.716, 14.889, 2.358], [12.125, 14.822, 5.064], [2.345, 7.989, 1.61], [2.297, 0.92, 0.781]]}}, "run_times": ["melt and quench on a learned NEP in LAMMPS, and an anneal on PET-MAD-S 1.6, 6 runs (100 atoms): 1,011 to 1,235 s each on 4 vCPUs (AMD EPYC).", "r²SCAN+rVV10 relaxation in VASP, 6 runs (100 atoms): 503 to 1,126 s each on 16 vCPUs (AMD EPYC).", "r²SCAN response to a field in VASP, with no result: 118 s on 16 vCPUs (AMD EPYC).", "r²SCAN+rVV10 elastic constants in VASP, 6 runs (100 atoms): 908 to 2,248 s each on 16 vCPUs (AMD EPYC, Intel Xeon).", "HSE06 levels in VASP, 4 runs (100 atoms): 185 to 364 s each on 16 vCPUs (AMD EPYC).", "r²SCAN optical spectrum in VASP, 4 runs (100 atoms): 579 to 743 s each on 16 vCPUs (AMD EPYC, Intel Xeon).", "r²SCAN response to a field in VASP, 3 runs (100 atoms): 2,655 to 4,815 s each on 16 vCPUs (AMD EPYC).", "r²SCAN+rVV10 force constants in VASP, 3 runs (100 atoms): 787 to 1,090 s each on 16 vCPUs (AMD EPYC)."]}